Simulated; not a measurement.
{"formula": "LiAsF6·H2O", "space_group": "Imma", "property": "orbital make-up of the electronic states", "method": {"name": "r²SCAN, with Löwdin's projections of the states", "program": "our DFT code", "known_error": "In our tests on 61 crystals, our DFT code and VASP agreed within 0.05 eV on a centre and 1 point on a share nine times in ten, but another choice of orbitals often changes a share by 10 to 60% of itself, and typically moves a centre by 0.1 eV, or by 0.3 for an early metal's d and 0.7 for a metal's p."}, "notes": ["Our DFT code projects the states on free atoms' orbitals, made orthogonal by Löwdin's method, and our own script averages over energy, so counts and shares are approximate.", "A shell's centre is the mean energy of the middle 80% of its filled states, over all its element's atoms, and its marks are the means around their 10% and 90% points. Its count includes its share of the bonds, so a formally empty shell has one too.", "What a shell has below the lowest energy that is counted, as in the 2s bands of N, O and F, is left out, so its count can be short.", "Energies are from the valence-band top, and states are counted down to −12 eV, or −17 for As 4s. A shell may have gaps between its marks, so its centre is a mean and needn't be a level. Weight in a distant band can pull a mark far out, and the centre too.", "The shares of the highest filled and the lowest empty state are means over any states that are degenerate with them. Those within 0.3 eV can differ, since a flatter band nearby can outweigh that state.", "The rest of the states lies in shells that aren't named, such as most elements' outer s, or in no orbital, as between the atoms. Most metals' empty p shells aren't projected on, so their neighbours' counts and shares take in part of that weight.", "The remaining notes are on the crystal's structure and ground state.", "The gap of a halide in r²SCAN is typically 25 to 35% too narrow, by our tests."], "structure": {"cell": {"a": 7.406, "b": 10.491, "c": 6.13}, "sites": [["Li", "4c", 0.25, 0.25, 0.25], ["H", "8h", 0, 0.1766, 0.5142], ["As", "4a", 0, 0, 0], ["O", "4e", 0, 0.25, 0.418], ["F", "8h", 0, 0.0293, 0.7221], ["F", "16j", 0.1663, 0.1157, 0.035]], "relaxed_in": "r²SCAN", "starting_structure": "a measured one from the Crystallography Open Database"}, "values": {"filled_shells": {"H 1s": {"electrons_per_atom": 0.3, "centre_eV": -5.32, "lower_mark_eV": -6.0, "upper_mark_eV": -2.4}, "As 4s": {"electrons_per_atom": 0.6, "centre_eV": -9.31, "lower_mark_eV": -9.4, "upper_mark_eV": -9.2}, "As 4p": {"electrons_per_atom": 0.9, "centre_eV": -5.51, "lower_mark_eV": -5.9, "upper_mark_eV": -4.6}, "O 2p": {"electrons_per_atom": 5.0, "centre_eV": -2.22, "lower_mark_eV": -5.8, "upper_mark_eV": -0.1}, "F 2p": {"electrons_per_atom": 5.6, "centre_eV": -2.62, "lower_mark_eV": -5.7, "upper_mark_eV": -1.2}}, "shares_within_0.3_eV_of_the_valence_band_top_percent": {"O 2p": 92, "F 2p": 6, "the rest": 2}, "shares_within_0.3_eV_of_the_conduction_band_bottom_percent": {"As 4s": 39, "F 2p": 32, "H 1s": 4, "O 2p": 1, "the rest": 24}, "shares_of_the_highest_filled_state_percent": {"O 2p": 91, "F 2p": 6, "the rest": 3}, "shares_of_the_lowest_empty_state_percent": {"As 4s": 37, "F 2p": 29, "H 1s": 4, "the rest": 29}}, "ground_state": {"method": "r²SCAN", "program": "our DFT code", "energy_above_hull_meV_per_atom": 0, "magnetic_order": "none"}, "run_times": {"this_property": ["Our DFT code, r²SCAN single point with density of states (22 atoms, 6×6×6 k-mesh, 12×12×12 k-mesh for the density of states): 30 s on 16 vCPUs (AMD EPYC)."]}}